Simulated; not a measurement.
{"formula": "Sc5TeSe4", "space_group": "Immm", "property": "phonon spectrum", "method": {"name": "harmonic phonons by finite displacements in r²SCAN", "program": "Our DFT code for the forces and phonopy 4.13 for the interpolation, with our own scripts for the force constants and sums", "known_error": "In our tests of r²SCAN, 11 of 136 crystals with a measured structure had an imaginary mode, and in 7 crystals whose lowest mode was at 20i to 73i cm⁻¹, VASP's lay within 9 cm⁻¹ of it."}, "notes": ["The force constants are from frozen waves at 12 distinct wavevectors, on a superlattice that is at least 13 Å across. The softest waves were calculated again with more k-points.", "The electrons are smeared by 0.15 eV, which weakens any anomaly that comes from the Fermi surface.", "The zone's boundary is listed only where a wave doubles the cell.", "In a metal an imaginary mode can depend on the functional: in our test on a compound without moments, one of about 70i cm⁻¹ in r²SCAN was a real 75 in PBEsol.", "The k-points can move a metal's low modes far: in our tests a denser mesh raised one by half in one metal, and made a large imaginary one real in another.", "The dispersion's lines are in the reciprocal axes of the conventional cell, and run from Γ up to the wave that doubles the primitive cell. A point with * is interpolated, which is least sure for the lowest branches, and can make a real mode imaginary.", "A negative frequency is an imaginary one.", "Wavevectors q are in the reciprocal axes of the conventional cell.", "The values leave out spin–orbit coupling."], "caution": "Some of these results are doubtful; see the notes after them.", "structure": {"cell": {"a": 3.916, "b": 5.567, "c": 19.623}, "sites": [["Sc", "2a", 0, 0, 0], ["Sc", "4i", 0, 0, 0.199], ["Sc", "4i", 0, 0, 0.3886], ["Te", "2d", 0.5, 0, 0.5], ["Se", "4j", 0.5, 0, 0.1003], ["Se", "4j", 0.5, 0, 0.2955]], "relaxed_in": "r²SCAN", "starting_structure": "a calculated one from the Alexandria database"}, "values": {"has_imaginary_modes": true, "most_imaginary_frequency_cm-1": -38, "most_imaginary_at": "q = (0, 0, 1)", "highest_frequency_cm-1": 289, "optical_frequencies_at_gamma_cm-1": [54, 60, 68, 69, 78, 78, 95, 105, 119, 130, 134, 148, 167, 169, 187, 188, 199, 199, 203, 204, 206, 208, 226, 238, 239, 241, 285], "frequencies_at_zone_boundary_cm-1": {"q = (0, 0, 1)": [-38, 34, 38, 49, 61, 66, 67, 75, 78, 79, 84, 84, 113, 129, 136, 163, 168, 185, 189, 197, 201, 203, 205, 208, 209, 230, 234, 238, 241, 285], "q = (1/2, 1/2, 0)": [-13, 19, 65, 71, 72, 75, 83, 86, 106, 109, 115, 117, 138, 144, 147, 147, 153, 155, 164, 168, 176, 181, 193, 197, 199, 208, 231, 233, 235, 236], "q = (1/2, 0, 1/2)": [30, 51, 60, 66, 69, 74, 74, 78, 78, 86, 93, 101, 105, 126, 146, 150, 174, 179, 188, 198, 199, 200, 203, 204, 204, 232, 233, 235, 236, 285], "q = (0, 1/2, 1/2)": [31, 63, 66, 66, 76, 106, 107, 110, 115, 118, 128, 130, 141, 146, 148, 155, 157, 158, 163, 165, 177, 193, 198, 199, 204, 218, 232, 237, 242, 243]}, "dispersion_cm-1": {"(ζ, 0, 0)": {"ζ = 0": [0, 0, 0, 54, 60, 67, 69, 78, 78, 95, 105, 119, 130, 134, 148, 167, 169, 187, 188, 199, 199, 203, 204, 206, 208, 226, 238, 239, 241, 285], "ζ = 1/2": [35, 49, 60, 65, 73, 74, 74, 77, 78, 83, 84, 111, 113, 117, 144, 155, 168, 185, 194, 198, 199, 199, 200, 203, 204, 232, 234, 235, 236, 285], "ζ = 1": [-38, 34, 38, 49, 61, 66, 67, 75, 78, 79, 84, 84, 113, 129, 136, 163, 168, 185, 189, 197, 201, 203, 205, 208, 209, 230, 234, 238, 241, 285]}, "(0, ζ, 0)": {"ζ = 0": [0, 0, 0, 54, 60, 67, 69, 78, 78, 95, 105, 119, 130, 134, 148, 167, 169, 187, 188, 199, 199, 203, 204, 206, 208, 226, 238, 239, 241, 285], "ζ = 1/2": [42, 56, 70, 80, 88, 90, 97, 107, 122, 123, 127, 132, 136, 137, 148, 155, 157, 163, 166, 167, 176, 185, 192, 207, 207, 217, 232, 237, 241, 243], "ζ = 5/6*": [-39, 57, 58, 62, 69, 70, 70, 74, 78, 89, 91, 95, 115, 135, 136, 164, 166, 184, 190, 190, 193, 196, 200, 206, 208, 231, 234, 239, 241, 273], "ζ = 1": [-38, 34, 38, 49, 61, 66, 67, 75, 78, 79, 84, 84, 113, 129, 136, 163, 168, 185, 189, 197, 201, 203, 205, 208, 209, 230, 234, 238, 241, 285]}, "(0, 0, ζ)": {"ζ = 0": [0, 0, 0, 54, 60, 67, 69, 78, 78, 95, 105, 119, 130, 134, 148, 167, 169, 187, 188, 199, 199, 203, 204, 206, 208, 226, 238, 239, 241, 285], "ζ = 1/2": [18, 34, 43, 48, 53, 54, 68, 70, 75, 94, 96, 103, 116, 137, 148, 152, 168, 193, 194, 197, 200, 202, 202, 203, 208, 227, 236, 239, 241, 284], "ζ = 1": [-38, 34, 38, 49, 61, 66, 67, 75, 78, 79, 84, 84, 113, 129, 136, 163, 168, 185, 189, 197, 201, 203, 205, 208, 209, 230, 234, 238, 241, 285]}}, "density_of_states": {"bin_width_cm-1": 20, "percent_of_modes": [0, 2, 5, 12, 11, 9, 6, 7, 8, 14, 8, 11, 3, 1, 1], "percent_imaginary": 0.5}, "mean_frequency_cm-1": null, "zero_point_energy_meV_per_atom": null, "vibrational_entropy_J_per_K_mol_atoms": null, "isochoric_heat_capacity_J_per_K_mol_atoms": null}, "ground_state": {"method": "r²SCAN", "program": "our DFT code", "energy_above_hull_meV_per_atom": 74, "magnetic_order": "none"}, "notes_on_the_results": {"notes": ["There are imaginary modes at 3 of the 12 wavevectors that were calculated. The lowest calculated mode is 38i cm⁻¹ at the zone-boundary point q = (0, 0, 1). It has 80% of its kinetic energy on Sc and 13% on Te, and moves the atoms mostly along c. Sc moves furthest. So the crystal, as calculated, would distort at 0 K, unless zero-point motion prevents it. Heat can make such a structure stable, which harmonic phonons can't show.", "The sums over the modes don't count as values, since they need every mode to be real. With every imaginary mode, which is 0.5% of all, taken as a real one of the same size, the sums over the zone give a mean frequency of 146 cm⁻¹, a zero-point energy of 27.2 meV per atom, and at 298 K an entropy of 37.3 and a heat capacity of 23.8 J/(K·mol of atoms)."]}, "run_times": {"this_property": ["Our DFT code, r²SCAN single point, 140 runs: from 7 s (10 atoms, 512 k-points) to 36 min (40 atoms, 336 k-points) on 16 vCPUs, summing to 9.9 h.", "phonopy, phonon spectrum and thermal properties from given force constants (10 atoms): 1 s on 4 vCPUs (AMD EPYC).", "phonopy, phonon density of states from given force constants (10 atoms): 1 s on 4 vCPUs (AMD EPYC).", "phonopy, phonon dispersion from given force constants (10 atoms): 1 s on 4 vCPUs (AMD EPYC).", "Together these used 159 vCPU-hours."]}}